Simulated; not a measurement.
{"material": "amorphous Sc₀.₇Ca₀.₃O₁.₃₅ on 4H-SiC", "family": "amorphous insulators on GaN and silicon carbide", "design": {"channel": "4H-SiC", "host": "Sc", "guest": "Ca", "share": 0.3, "nitrogen": 0}, "what": "one periodic stack of amorphous Sc₀.₇Ca₀.₃O₁.₃₅ and 4H-SiC(0001), with two interfaces", "formula": "Ca13Sc30C120H24O70Si120", "method": "Quenched from the melt with the learned potential PET-MAD, and partly relaxed in r²SCAN with the channel's inner planes held. The barriers use this stack's line-up, HSE06 edges for the channel, and dielectric-dependent PBE0 edges for the vibrating glass. The channel is two mirrored halves, whose backs are capped with hydrogen and face each other across a gap.", "check_against_measurements": {"summary": "Barriers for holes were compared with 18 photoemission values from three groups, mostly of simple oxides on GaN. A change of insulator within one group's values was 0.63 eV off, against 1.03 eV for predicting no change, but among the metal oxides alone it was hardly better than predicting no change. Barriers for electrons failed the same check (1.6 eV off, no better than no change), and oxynitrides, the interface's own dipole and the other properties are unchecked.", "properties": {"barrier for holes": {"bar": "missed, with an error in a change of 0.63 eV, where 0.5 was allowed and predicting no change gives 1.03", "least_change_taken_as_resolved": "0.65 eV"}}, "failed": {"barrier for electrons": "an error in a change of 1.63 eV, against a bar of 0.50 and 1.60 for predicting no change"}}, "known_limit": "Against 12 measured cases on GaN and SiC, ten of this method's conduction edges were within about 0.8 eV, as often high as low. MgO's was about 3 eV too low, and that of an oxide of Al and Ti 1.5 eV too high. So a change in the barrier for electrons between insulators was no better than predicting none.", "caveats": ["By our own rule, a cell is partly crystallised if its cations' strongest Bragg peak is over half a perfect crystal's. Glassy ones have 0.15 to 0.4 of it, and some lie between.", "The hybrid's gaps of these glasses can miss those of real films by about 2 eV either way. Silica's is 9.9 eV against a measured 8.9 (Afanas'ev and Stesmans, 2000), and MgO's barriers on GaN are 2.3 eV for holes and 0.1 for electrons, against a measured 1.2 and 2.8 (Supardan and colleagues, 2019)."], "quench_ps": 13.8, "partly_crystallised": false, "strongest_bragg_peak_of_the_cations": 0.29, "barriers_ev": {"electrons": -0.172, "holes": 2.794}, "r2scan_gap_at_one_k_point_ev": 2.014, "largest_force_left_ev_angstrom": 0.129, "structure_from_learned_potential": {"lattice_angstrom": [[9.228, 5.328, 0.0], [-9.228, 5.328, 0.0], [0.0, 0.0, 46.56]], "sites_fractional": [["Si", 0.0061, 0.5018, 0.5885], ["Si", 0.1681, 0.8359, 0.5898], ["Si", 0.0028, 0.0064, 0.5894], ["Si", 0.1699, 0.3344, 0.5858], ["Si", 0.3335, 0.6624, 0.5881], ["Si", 0.3365, 0.1729, 0.5907], ["Si", 0.5053, 0.5066, 0.5886], ["Si", 0.6694, 0.841, 0.5888], ["Si", 0.4995, 1.0, 0.5897], ["Si", 0.6651, 0.3339, 0.5903], ["Si", 0.8371, 0.673, 0.5898], ["Si", 0.8354, 0.1706, 0.5864], ["C", 0.1691, 0.6693, 0.5752], ["C", 0.3346, 0.0042, 0.5764], ["C", 0.1697, 0.1669, 0.5747], ["C", 0.3376, 0.5011, 0.5739], ["C", 0.4997, 0.8336, 0.5755], ["C", 0.5026, 0.3369, 0.576], ["C", 0.6709, 0.6732, 0.5753], ["C", 0.8363, 0.0037, 0.5747], ["C", 0.6656, 0.1686, 0.5754], ["C", 0.8351, 0.5018, 0.5771], ["C", 0.0026, 0.8381, 0.5759], ["C", 0.0026, 0.3362, 0.5736], ["Si", 0.167, 0.6673, 0.5347], ["Si", 0.3334, 0.0009, 0.5354], ["Si", 0.1673, 0.1659, 0.5345], ["Si", 0.3345, 0.5005, 0.534], ["Si", 0.4998, 0.8333, 0.5348], ["Si", 0.5003, 0.3335, 0.5351], ["Si", 0.6675, 0.668, 0.5348], ["Si", 0.8339, 0.0001, 0.5343], ["Si", 0.6657, 0.1671, 0.5347], ["Si", 0.8333, 0.5001, 0.5354], ["Si", 0.0004, 0.8343, 0.5351], ["Si", 0.0003, 0.334, 0.5338], ["C", 0.1667, 0.5, 0.5211], ["C", 0.3333, 0.8333, 0.5211], ["C", 0.1667, 1.0, 0.5211], ["C", 0.3333, 0.3333, 0.5211], ["C", 0.5, 0.6667, 0.5211], ["C", 0.5, 0.1667, 0.5211], ["C", 0.6667, 0.5, 0.5211], ["C", 0.8333, 0.8333, 0.5211], ["C", 0.6667, 1.0, 0.5211], ["C", 0.8333, 0.3333, 0.5211], ["C", 0.0, 0.6667, 0.5211], ["C", 0.0, 0.1667, 0.5211], ["Si", 0.1667, 0.5, 0.4804], ["Si", 0.3333, 0.8333, 0.4804], ["Si", 0.1667, 1.0, 0.4804], ["Si", 0.3333, 0.3333, 0.4804], ["Si", 0.5, 0.6667, 0.4804], ["Si", 0.5, 0.1667, 0.4804], ["Si", 0.6667, 0.5, 0.4804], ["Si", 0.8333, 0.8333, 0.4804], ["Si", 0.6667, 1.0, 0.4804], ["Si", 0.8333, 0.3333, 0.4804], ["Si", 0.0, 0.6667, 0.4804], ["Si", 0.0, 0.1667, 0.4804], ["C", 0.1667, 0.6667, 0.4669], ["C", 0.3333, 0.0, 0.4669], ["C", 0.1667, 0.1667, 0.4669], ["C", 0.3333, 0.5, 0.4669], ["C", 0.5, 0.8333, 0.4669], ["C", 0.5, 0.3333, 0.4669], ["C", 0.6667, 0.6667, 0.4669], ["C", 0.8333, 0.0, 0.4669], ["C", 0.6667, 0.1667, 0.4669], ["C", 0.8333, 0.5, 0.4669], ["C", 0.0, 0.8333, 0.4669], ["C", 0.0, 0.3333, 0.4669], ["Si", 0.1667, 0.6667, 0.4263], ["Si", 0.3333, 0.0, 0.4263], ["Si", 0.1667, 0.1667, 0.4263], ["Si", 0.3333, 0.5, 0.4263], ["Si", 0.5, 0.8333, 0.4263], ["Si", 0.5, 0.3333, 0.4263], ["Si", 0.6667, 0.6667, 0.4263], ["Si", 0.8333, 0.0, 0.4263], ["Si", 0.6667, 0.1667, 0.4263], ["Si", 0.8333, 0.5, 0.4263], ["Si", 0.0, 0.8333, 0.4263], ["Si", 0.0, 0.3333, 0.4263], ["C", 1.0, 0.5, 0.4129], ["C", 0.1667, 0.8333, 0.4129], ["C", 0.0, 0.0, 0.4129], ["C", 0.1667, 0.3333, 0.4129], ["C", 0.3333, 0.6667, 0.4129], ["C", 0.3333, 0.1667, 0.4129], ["C", 0.5, 0.5, 0.4129], ["C", 0.6667, 0.8333, 0.4129], ["C", 0.5, 1.0, 0.4129], ["C", 0.6667, 0.3333, 0.4129], ["C", 0.8333, 0.6667, 0.4129], ["C", 0.8333, 0.1667, 0.4129], ["Si", 1.0, 0.5, 0.3723], ["Si", 0.1667, 0.8333, 0.3723], ["Si", 0.0, 0.0, 0.3723], ["Si", 0.1667, 0.3333, 0.3723], ["Si", 0.3333, 0.6667, 0.3723], ["Si", 0.3333, 0.1667, 0.3723], ["Si", 0.5, 0.5, 0.3723], ["Si", 0.6667, 0.8333, 0.3723], ["Si", 0.5, 1.0, 0.3723], ["Si", 0.6667, 0.3333, 0.3723], ["Si", 0.8333, 0.6667, 0.3723], ["Si", 0.8333, 0.1667, 0.3723], ["C", 0.1667, 0.6667, 0.3587], ["C", 0.3333, 0.0, 0.3587], ["C", 0.1667, 0.1667, 0.3587], ["C", 0.3333, 0.5, 0.3587], ["C", 0.5, 0.8333, 0.3587], ["C", 0.5, 0.3333, 0.3587], ["C", 0.6667, 0.6667, 0.3587], ["C", 0.8333, 0.0, 0.3587], ["C", 0.6667, 0.1667, 0.3587], ["C", 0.8333, 0.5, 0.3587], ["C", 0.0, 0.8333, 0.3587], ["C", 0.0, 0.3333, 0.3587], ["H", 0.1667, 0.6667, 0.3357], ["H", 0.3333, 0.0, 0.3357], ["H", 0.1667, 0.1667, 0.3357], ["H", 0.3333, 0.5, 0.3357], ["H", 0.5, 0.8333, 0.3357], ["H", 0.5, 0.3333, 0.3357], ["H", 0.6667, 0.6667, 0.3357], ["H", 0.8333, 0.0, 0.3357], ["H", 0.6667, 0.1667, 0.3357], ["H", 0.8333, 0.5, 0.3357], ["H", 0.0, 0.8333, 0.3357], ["H", 0.0, 0.3333, 0.3357], ["Si", 0.9985, 0.4983, 0.9999], ["Si", 0.1642, 0.8328, 0.9992], ["Si", 0.9991, 0.0034, 0.0013], ["Si", 0.1654, 0.3347, 0.0001], ["Si", 0.3334, 0.6695, 0.9989], ["Si", 0.3267, 0.1632, 0.9988], ["Si", 0.4987, 0.5021, 0.9993], ["Si", 0.6665, 0.8353, 0.9998], ["Si", 0.4988, 0.0033, 0.9997], ["Si", 0.6599, 0.33, 0.0002], ["Si", 0.8312, 0.6638, 0.0001], ["Si", 0.8322, 0.1675, 0.9991], ["C", 0.1655, 0.6669, 0.0127], ["C", 0.3299, 0.9991, 0.013], ["C", 0.1659, 0.1683, 0.014], ["C", 0.3332, 0.5032, 0.0129], ["C", 0.4994, 0.8348, 0.0129], ["C", 0.4941, 0.332, 0.0129], ["C", 0.6659, 0.6677, 0.013], ["C", 0.8312, 0.0005, 0.0137], ["C", 0.6655, 0.1672, 0.0134], ["C", 0.8308, 0.4973, 0.0134], ["C", 0.9983, 0.8331, 0.013], ["C", 0.9984, 0.3334, 0.0135], ["Si", 0.1667, 0.6668, 0.0537], ["Si", 0.3326, 0.9999, 0.0537], ["Si", 0.167, 0.1672, 0.0542], ["Si", 0.3335, 0.5009, 0.0537], ["Si", 0.4999, 0.8335, 0.0537], ["Si", 0.4985, 0.3329, 0.0537], ["Si", 0.6665, 0.6669, 0.0538], ["Si", 0.8327, 0.0001, 0.0541], ["Si", 0.6667, 0.1668, 0.0539], ["Si", 0.8329, 0.4992, 0.0539], ["Si", 0.9999, 0.8331, 0.0539], ["Si", 0.9995, 0.3332, 0.0539], ["C", 0.1667, 0.5, 0.0675], ["C", 0.3333, 0.8333, 0.0675], ["C", 0.1667, 1.0, 0.0675], ["C", 0.3333, 0.3333, 0.0675], ["C", 0.5, 0.6667, 0.0675], ["C", 0.5, 0.1667, 0.0675], ["C", 0.6667, 0.5, 0.0675], ["C", 0.8333, 0.8333, 0.0675], ["C", 0.6667, 1.0, 0.0675], ["C", 0.8333, 0.3333, 0.0675], ["C", 0.0, 0.6667, 0.0675], ["C", 0.0, 0.1667, 0.0675], ["Si", 0.1667, 0.5, 0.1082], ["Si", 0.3333, 0.8333, 0.1082], ["Si", 0.1667, 1.0, 0.1082], ["Si", 0.3333, 0.3333, 0.1082], ["Si", 0.5, 0.6667, 0.1082], ["Si", 0.5, 0.1667, 0.1082], ["Si", 0.6667, 0.5, 0.1082], ["Si", 0.8333, 0.8333, 0.1082], ["Si", 0.6667, 1.0, 0.1082], ["Si", 0.8333, 0.3333, 0.1082], ["Si", 0.0, 0.6667, 0.1082], ["Si", 0.0, 0.1667, 0.1082], ["C", 0.1667, 0.6667, 0.1217], ["C", 0.3333, 0.0, 0.1217], ["C", 0.1667, 0.1667, 0.1217], ["C", 0.3333, 0.5, 0.1217], ["C", 0.5, 0.8333, 0.1217], ["C", 0.5, 0.3333, 0.1217], ["C", 0.6667, 0.6667, 0.1217], ["C", 0.8333, 0.0, 0.1217], ["C", 0.6667, 0.1667, 0.1217], ["C", 0.8333, 0.5, 0.1217], ["C", 0.0, 0.8333, 0.1217], ["C", 0.0, 0.3333, 0.1217], ["Si", 0.1667, 0.6667, 0.1622], ["Si", 0.3333, 0.0, 0.1622], ["Si", 0.1667, 0.1667, 0.1622], ["Si", 0.3333, 0.5, 0.1622], ["Si", 0.5, 0.8333, 0.1622], ["Si", 0.5, 0.3333, 0.1622], ["Si", 0.6667, 0.6667, 0.1622], ["Si", 0.8333, 0.0, 0.1622], ["Si", 0.6667, 0.1667, 0.1622], ["Si", 0.8333, 0.5, 0.1622], ["Si", 0.0, 0.8333, 0.1622], ["Si", 0.0, 0.3333, 0.1622], ["C", 1.0, 0.5, 0.1756], ["C", 0.1667, 0.8333, 0.1756], ["C", 0.0, 0.0, 0.1756], ["C", 0.1667, 0.3333, 0.1756], ["C", 0.3333, 0.6667, 0.1756], ["C", 0.3333, 0.1667, 0.1756], ["C", 0.5, 0.5, 0.1756], ["C", 0.6667, 0.8333, 0.1756], ["C", 0.5, 1.0, 0.1756], ["C", 0.6667, 0.3333, 0.1756], ["C", 0.8333, 0.6667, 0.1756], ["C", 0.8333, 0.1667, 0.1756], ["Si", 1.0, 0.5, 0.2163], ["Si", 0.1667, 0.8333, 0.2163], ["Si", 0.0, 0.0, 0.2163], ["Si", 0.1667, 0.3333, 0.2163], ["Si", 0.3333, 0.6667, 0.2163], ["Si", 0.3333, 0.1667, 0.2163], ["Si", 0.5, 0.5, 0.2163], ["Si", 0.6667, 0.8333, 0.2163], ["Si", 0.5, 1.0, 0.2163], ["Si", 0.6667, 0.3333, 0.2163], ["Si", 0.8333, 0.6667, 0.2163], ["Si", 0.8333, 0.1667, 0.2163], ["C", 0.1667, 0.6667, 0.2299], ["C", 0.3333, 0.0, 0.2299], ["C", 0.1667, 0.1667, 0.2299], ["C", 0.3333, 0.5, 0.2299], ["C", 0.5, 0.8333, 0.2299], ["C", 0.5, 0.3333, 0.2299], ["C", 0.6667, 0.6667, 0.2299], ["C", 0.8333, 0.0, 0.2299], ["C", 0.6667, 0.1667, 0.2299], ["C", 0.8333, 0.5, 0.2299], ["C", 0.0, 0.8333, 0.2299], ["C", 0.0, 0.3333, 0.2299], ["H", 0.1667, 0.6667, 0.2528], ["H", 0.3333, 0.0, 0.2528], ["H", 0.1667, 0.1667, 0.2528], ["H", 0.3333, 0.5, 0.2528], ["H", 0.5, 0.8333, 0.2528], ["H", 0.5, 0.3333, 0.2528], ["H", 0.6667, 0.6667, 0.2528], ["H", 0.8333, 0.0, 0.2528], ["H", 0.6667, 0.1667, 0.2528], ["H", 0.8333, 0.5, 0.2528], ["H", 0.0, 0.8333, 0.2528], ["H", 0.0, 0.3333, 0.2528], ["O", 0.8354, 0.1763, 0.6212], ["O", 0.271, 0.5998, 0.7965], ["O", 0.2643, 0.2495, 0.7321], ["O", 0.1729, 0.3328, 0.6202], ["O", 0.9762, 0.6264, 0.9148], ["O", 0.772, 0.0395, 0.8436], ["Sc", 0.5018, 0.3813, 0.6562], ["Sc", 0.4667, 0.3371, 0.9404], ["O", 0.7498, 0.1472, 0.6766], ["Sc", 0.8337, 0.0381, 0.6527], ["O", 0.6592, 0.5464, 0.6765], ["O", 0.8269, 0.6495, 0.965], ["Ca", 0.9883, 0.8717, 0.8729], ["O", 0.3203, 0.6367, 0.623], ["O", 0.3354, 0.6843, 0.9631], ["O", 0.491, 0.2515, 0.6896], ["O", 0.8673, 0.821, 0.8264], ["Sc", 0.8524, 0.0199, 0.9386], ["O", 0.5508, 0.9235, 0.7864], ["Sc", 0.7562, 0.6188, 0.8135], ["Sc", 0.1591, 0.6635, 0.9377], ["O", 0.9961, 0.2873, 0.7948], ["O", 0.5228, 0.5224, 0.6235], ["Ca", 0.2601, 0.1087, 0.8112], ["Sc", 0.255, 0.2252, 0.8733], ["Sc", 0.7721, 0.1187, 0.8836], ["O", 0.2972, 0.413, 0.8539], ["Sc", 0.2793, 0.4353, 0.7107], ["O", 0.6793, 0.8589, 0.624], ["O", 0.6454, 0.456, 0.9161], ["Ca", 0.872, 0.3779, 0.8232], ["O", 0.0912, 0.0973, 0.8442], ["O", 0.085, 0.3593, 0.7322], ["Sc", 0.9231, 0.0246, 0.8185], ["O", 0.3257, 0.751, 0.7467], ["O", 0.4414, 0.1223, 0.7549], ["O", 0.342, 0.1936, 0.6262], ["O", 0.245, 0.6001, 0.6855], ["O", 0.1166, 0.7609, 0.8615], ["Sc", 0.8394, 0.3382, 0.6452], ["Sc", 0.5743, 0.9921, 0.8304], ["Ca", 0.0204, 0.8535, 0.6565], ["O", 0.0275, 0.6916, 0.7304], ["O", 0.646, 0.3287, 0.9651], ["O", 0.9328, 0.5955, 0.796], ["Sc", 0.1952, 0.4101, 0.8183], ["O", 0.4262, 0.5506, 0.7394], ["Ca", 0.4618, 0.3822, 0.7615], ["O", 0.0161, 0.026, 0.7791], ["O", 0.6733, 0.9498, 0.9122], ["O", 0.5041, 0.5071, 0.9639], ["O", 0.0994, 0.5134, 0.8432], ["O", 0.1453, 0.5135, 0.9059], ["Ca", 0.5311, 0.1011, 0.6656], ["Sc", 0.3307, 0.9342, 0.8789], ["O", 0.722, 0.4765, 0.8422], ["Sc", 0.8127, 0.4828, 0.9417], ["Sc", 0.3772, 0.9239, 0.7695], ["O", 0.2165, 0.8836, 0.7961], ["Ca", 0.3262, 0.8053, 0.6491], ["O", 0.6339, 0.1963, 0.8168], ["Sc", 0.6896, 0.6993, 0.6484], ["O", 0.5585, 0.0724, 0.8719], ["O", 0.1651, 0.8303, 0.6247], ["O", 0.272, 0.3087, 0.7911], ["O", 0.0063, 0.0232, 0.6252], ["Ca", 0.0351, 0.5043, 0.7619], ["O", 0.379, 0.8222, 0.8443], ["Sc", 0.4555, 0.6766, 0.7727], ["O", 0.0157, 0.488, 0.6239], ["Sc", 0.2168, 0.7332, 0.712], ["O", 0.3285, 0.9233, 0.6925], ["O", 0.8149, 0.3438, 0.7375], ["O", 0.9179, 0.4506, 0.681], ["Sc", 0.1098, 0.2259, 0.7626], ["O", 0.2116, 0.0159, 0.898], ["Ca", 0.3274, 0.6186, 0.8739], ["O", 0.0041, 0.0132, 0.9663], ["O", 0.8409, 0.6873, 0.6249], ["O", 0.158, 0.8297, 0.9631], ["O", 0.8357, 0.1619, 0.9645], ["O", 0.596, 0.6049, 0.7876], ["Sc", 0.9977, 0.5341, 0.8801], ["O", 0.8231, 0.3296, 0.8739], ["Sc", 0.9126, 0.293, 0.7037], ["Sc", 0.5042, 0.8695, 0.9403], ["O", 0.3042, 0.3224, 0.9125], ["O", 0.9594, 0.1743, 0.907], ["O", 0.667, 0.8401, 0.9639], ["O", 0.8233, 0.8699, 0.6719], ["O", 0.3221, 0.3896, 0.6704], ["Sc", 0.1207, 0.967, 0.9381], ["O", 0.1632, 0.0567, 0.6813], ["O", 0.3896, 0.1803, 0.8525], ["O", 0.0277, 0.2563, 0.6694], ["O", 0.4982, 0.0075, 0.9649], ["O", 0.4939, 0.9909, 0.6244], ["Sc", 0.3174, 0.1139, 0.7101], ["O", 0.3399, 0.8082, 0.9098], ["O", 0.9182, 0.8828, 0.9179], ["O", 0.3144, 0.1528, 0.9633], ["O", 0.9997, 0.5035, 0.9642], ["Ca", 0.6987, 0.6864, 0.9327], ["Sc", 0.1805, 0.7142, 0.8242], ["Sc", 0.1781, 0.4693, 0.6498], ["O", 0.1664, 0.3395, 0.9656], ["Ca", 0.6739, 0.1786, 0.7684], ["O", 0.6607, 0.3276, 0.6268], ["Sc", 0.1333, 0.3386, 0.9255], ["Ca", 0.0076, 0.8087, 0.771], ["Sc", 0.6047, 0.279, 0.8578], ["Sc", 0.173, 0.1915, 0.6516], ["Ca", 0.7994, 0.5182, 0.7092]]}, "structure_after_r2scan": {"lattice_angstrom": [[9.228, 5.328, 0.0], [-9.228, 5.328, 0.0], [0.0, 0.0, 46.56]], "sites_fractional": [["Si", 0.0053, 0.4998, 0.5885], ["Si", 0.1668, 0.8338, 0.5896], ["Si", 0.0012, 0.0039, 0.5891], ["Si", 0.1687, 0.332, 0.5856], ["Si", 0.3327, 0.6608, 0.5881], ["Si", 0.3355, 0.1703, 0.5904], ["Si", 0.5038, 0.5042, 0.5886], ["Si", 0.6678, 0.8381, 0.5887], ["Si", 0.4983, 0.9975, 0.5897], ["Si", 0.6641, 0.3314, 0.5901], ["Si", 0.8355, 0.6704, 0.5896], ["Si", 0.8342, 0.1684, 0.5863], ["C", 0.1682, 0.6676, 0.5753], ["C", 0.3338, 0.0021, 0.5764], ["C", 0.1686, 0.1649, 0.5747], ["C", 0.3364, 0.4993, 0.574], ["C", 0.4988, 0.8318, 0.5756], ["C", 0.5016, 0.3352, 0.576], ["C", 0.6695, 0.6707, 0.5754], ["C", 0.8349, 0.0017, 0.5748], ["C", 0.6646, 0.1664, 0.5755], ["C", 0.8344, 0.4999, 0.5772], ["C", 0.0013, 0.8359, 0.5759], ["C", 0.0018, 0.3343, 0.5737], ["Si", 0.1668, 0.6668, 0.5347], ["Si", 0.3332, 0.0006, 0.5353], ["Si", 0.1671, 0.1655, 0.5344], ["Si", 0.3344, 0.5002, 0.534], ["Si", 0.4995, 0.8328, 0.5348], ["Si", 0.5002, 0.3332, 0.535], ["Si", 0.6672, 0.6676, 0.5348], ["Si", 0.8337, 0.9998, 0.5344], ["Si", 0.6655, 0.1665, 0.5347], ["Si", 0.8332, 0.4997, 0.5353], ["Si", 0.0003, 0.834, 0.535], ["Si", 0.0002, 0.3337, 0.5339], ["C", 0.1667, 0.5, 0.5211], ["C", 0.3333, 0.8333, 0.5211], ["C", 0.1667, 1.0, 0.5211], ["C", 0.3333, 0.3333, 0.5211], ["C", 0.5, 0.6667, 0.5211], ["C", 0.5, 0.1667, 0.5211], ["C", 0.6667, 0.5, 0.5211], ["C", 0.8333, 0.8333, 0.5211], ["C", 0.6667, 1.0, 0.5211], ["C", 0.8333, 0.3333, 0.5211], ["C", 0.0, 0.6667, 0.5211], ["C", 0.0, 0.1667, 0.5211], ["Si", 0.1667, 0.5, 0.4804], ["Si", 0.3333, 0.8333, 0.4804], ["Si", 0.1667, 1.0, 0.4804], ["Si", 0.3333, 0.3333, 0.4804], ["Si", 0.5, 0.6667, 0.4804], ["Si", 0.5, 0.1667, 0.4804], ["Si", 0.6667, 0.5, 0.4804], ["Si", 0.8333, 0.8333, 0.4804], ["Si", 0.6667, 1.0, 0.4804], ["Si", 0.8333, 0.3333, 0.4804], ["Si", 0.0, 0.6667, 0.4804], ["Si", 0.0, 0.1667, 0.4804], ["C", 0.1667, 0.6667, 0.4669], ["C", 0.3333, 0.0, 0.4669], ["C", 0.1667, 0.1667, 0.4669], ["C", 0.3333, 0.5, 0.4669], ["C", 0.5, 0.8333, 0.4669], ["C", 0.5, 0.3333, 0.4669], ["C", 0.6667, 0.6667, 0.4669], ["C", 0.8333, 0.0, 0.4669], ["C", 0.6667, 0.1667, 0.4669], ["C", 0.8333, 0.5, 0.4669], ["C", 0.0, 0.8333, 0.4669], ["C", 0.0, 0.3333, 0.4669], ["Si", 0.1667, 0.6667, 0.4263], ["Si", 0.3333, 0.0, 0.4263], ["Si", 0.1667, 0.1667, 0.4263], ["Si", 0.3333, 0.5, 0.4263], ["Si", 0.5, 0.8333, 0.4263], ["Si", 0.5, 0.3333, 0.4263], ["Si", 0.6667, 0.6667, 0.4263], ["Si", 0.8333, 0.0, 0.4263], ["Si", 0.6667, 0.1667, 0.4263], ["Si", 0.8333, 0.5, 0.4263], ["Si", 0.0, 0.8333, 0.4263], ["Si", 0.0, 0.3333, 0.4263], ["C", 1.0, 0.5, 0.4129], ["C", 0.1667, 0.8333, 0.4129], ["C", 0.0, 0.0, 0.4129], ["C", 0.1667, 0.3333, 0.4129], ["C", 0.3333, 0.6667, 0.4129], ["C", 0.3333, 0.1667, 0.4129], ["C", 0.5, 0.5, 0.4129], ["C", 0.6667, 0.8333, 0.4129], ["C", 0.5, 1.0, 0.4129], ["C", 0.6667, 0.3333, 0.4129], ["C", 0.8333, 0.6667, 0.4129], ["C", 0.8333, 0.1667, 0.4129], ["Si", 1.0, 0.5, 0.3723], ["Si", 0.1667, 0.8333, 0.3723], ["Si", 0.0, 0.0, 0.3723], ["Si", 0.1667, 0.3333, 0.3723], ["Si", 0.3333, 0.6667, 0.3723], ["Si", 0.3333, 0.1667, 0.3723], ["Si", 0.5, 0.5, 0.3723], ["Si", 0.6667, 0.8333, 0.3723], ["Si", 0.5, 1.0, 0.3723], ["Si", 0.6667, 0.3333, 0.3723], ["Si", 0.8333, 0.6667, 0.3723], ["Si", 0.8333, 0.1667, 0.3723], ["C", 0.1667, 0.6667, 0.3587], ["C", 0.3333, 0.0, 0.3587], ["C", 0.1667, 0.1667, 0.3587], ["C", 0.3333, 0.5, 0.3587], ["C", 0.5, 0.8333, 0.3587], ["C", 0.5, 0.3333, 0.3587], ["C", 0.6667, 0.6667, 0.3587], ["C", 0.8333, 0.0, 0.3587], ["C", 0.6667, 0.1667, 0.3587], ["C", 0.8333, 0.5, 0.3587], ["C", 0.0, 0.8333, 0.3587], ["C", 0.0, 0.3333, 0.3587], ["H", 0.1667, 0.6667, 0.3357], ["H", 0.3333, 0.0, 0.3357], ["H", 0.1667, 0.1667, 0.3357], ["H", 0.3333, 0.5, 0.3357], ["H", 0.5, 0.8333, 0.3357], ["H", 0.5, 0.3333, 0.3357], ["H", 0.6667, 0.6667, 0.3357], ["H", 0.8333, 0.0, 0.3357], ["H", 0.6667, 0.1667, 0.3357], ["H", 0.8333, 0.5, 0.3357], ["H", 0.0, 0.8333, 0.3357], ["H", 0.0, 0.3333, 0.3357], ["Si", 0.9982, 0.4964, 0.0001], ["Si", 0.1644, 0.8308, 0.9994], ["Si", 0.0, 0.0021, 0.0016], ["Si", 0.1657, 0.3334, 0.0004], ["Si", 0.333, 0.667, 0.9995], ["Si", 0.3271, 0.1614, 0.9993], ["Si", 0.4984, 0.5005, 0.9994], ["Si", 0.6667, 0.833, 0.0004], ["Si", 0.4993, 0.0016, 0.9997], ["Si", 0.6606, 0.3285, 0.0003], ["Si", 0.8311, 0.6627, 0.0001], ["Si", 0.8328, 0.1655, 0.999], ["C", 0.1652, 0.6652, 0.0128], ["C", 0.3305, 0.9974, 0.013], ["C", 0.1663, 0.1672, 0.0141], ["C", 0.3333, 0.5014, 0.0131], ["C", 0.4996, 0.8334, 0.0131], ["C", 0.4949, 0.3308, 0.0128], ["C", 0.6659, 0.6657, 0.0132], ["C", 0.8319, 0.9991, 0.0138], ["C", 0.6661, 0.1658, 0.0133], ["C", 0.8308, 0.4963, 0.0133], ["C", 0.9986, 0.8318, 0.013], ["C", 0.9984, 0.3318, 0.0134], ["Si", 0.1665, 0.6665, 0.0538], ["Si", 0.3327, 0.9995, 0.0538], ["Si", 0.167, 0.167, 0.0542], ["Si", 0.3335, 0.5005, 0.0538], ["Si", 0.4999, 0.8333, 0.0538], ["Si", 0.4985, 0.3326, 0.0537], ["Si", 0.6664, 0.6664, 0.0539], ["Si", 0.8329, 0.9999, 0.0541], ["Si", 0.6668, 0.1665, 0.0538], ["Si", 0.8328, 0.4989, 0.0539], ["Si", 0.9998, 0.8328, 0.0539], ["Si", 0.9993, 0.3328, 0.0539], ["C", 0.1667, 0.5, 0.0675], ["C", 0.3333, 0.8333, 0.0675], ["C", 0.1667, 1.0, 0.0675], ["C", 0.3333, 0.3333, 0.0675], ["C", 0.5, 0.6667, 0.0675], ["C", 0.5, 0.1667, 0.0675], ["C", 0.6667, 0.5, 0.0675], ["C", 0.8333, 0.8333, 0.0675], ["C", 0.6667, 1.0, 0.0675], ["C", 0.8333, 0.3333, 0.0675], ["C", 0.0, 0.6667, 0.0675], ["C", 0.0, 0.1667, 0.0675], ["Si", 0.1667, 0.5, 0.1082], ["Si", 0.3333, 0.8333, 0.1082], ["Si", 0.1667, 1.0, 0.1082], ["Si", 0.3333, 0.3333, 0.1082], ["Si", 0.5, 0.6667, 0.1082], ["Si", 0.5, 0.1667, 0.1082], ["Si", 0.6667, 0.5, 0.1082], ["Si", 0.8333, 0.8333, 0.1082], ["Si", 0.6667, 1.0, 0.1082], ["Si", 0.8333, 0.3333, 0.1082], ["Si", 0.0, 0.6667, 0.1082], ["Si", 0.0, 0.1667, 0.1082], ["C", 0.1667, 0.6667, 0.1217], ["C", 0.3333, 0.0, 0.1217], ["C", 0.1667, 0.1667, 0.1217], ["C", 0.3333, 0.5, 0.1217], ["C", 0.5, 0.8333, 0.1217], ["C", 0.5, 0.3333, 0.1217], ["C", 0.6667, 0.6667, 0.1217], ["C", 0.8333, 0.0, 0.1217], ["C", 0.6667, 0.1667, 0.1217], ["C", 0.8333, 0.5, 0.1217], ["C", 0.0, 0.8333, 0.1217], ["C", 0.0, 0.3333, 0.1217], ["Si", 0.1667, 0.6667, 0.1622], ["Si", 0.3333, 0.0, 0.1622], ["Si", 0.1667, 0.1667, 0.1622], ["Si", 0.3333, 0.5, 0.1622], ["Si", 0.5, 0.8333, 0.1622], ["Si", 0.5, 0.3333, 0.1622], ["Si", 0.6667, 0.6667, 0.1622], ["Si", 0.8333, 0.0, 0.1622], ["Si", 0.6667, 0.1667, 0.1622], ["Si", 0.8333, 0.5, 0.1622], ["Si", 0.0, 0.8333, 0.1622], ["Si", 0.0, 0.3333, 0.1622], ["C", 1.0, 0.5, 0.1756], ["C", 0.1667, 0.8333, 0.1756], ["C", 0.0, 0.0, 0.1756], ["C", 0.1667, 0.3333, 0.1756], ["C", 0.3333, 0.6667, 0.1756], ["C", 0.3333, 0.1667, 0.1756], ["C", 0.5, 0.5, 0.1756], ["C", 0.6667, 0.8333, 0.1756], ["C", 0.5, 1.0, 0.1756], ["C", 0.6667, 0.3333, 0.1756], ["C", 0.8333, 0.6667, 0.1756], ["C", 0.8333, 0.1667, 0.1756], ["Si", 1.0, 0.5, 0.2163], ["Si", 0.1667, 0.8333, 0.2163], ["Si", 0.0, 0.0, 0.2163], ["Si", 0.1667, 0.3333, 0.2163], ["Si", 0.3333, 0.6667, 0.2163], ["Si", 0.3333, 0.1667, 0.2163], ["Si", 0.5, 0.5, 0.2163], ["Si", 0.6667, 0.8333, 0.2163], ["Si", 0.5, 1.0, 0.2163], ["Si", 0.6667, 0.3333, 0.2163], ["Si", 0.8333, 0.6667, 0.2163], ["Si", 0.8333, 0.1667, 0.2163], ["C", 0.1667, 0.6667, 0.2299], ["C", 0.3333, 0.0, 0.2299], ["C", 0.1667, 0.1667, 0.2299], ["C", 0.3333, 0.5, 0.2299], ["C", 0.5, 0.8333, 0.2299], ["C", 0.5, 0.3333, 0.2299], ["C", 0.6667, 0.6667, 0.2299], ["C", 0.8333, 0.0, 0.2299], ["C", 0.6667, 0.1667, 0.2299], ["C", 0.8333, 0.5, 0.2299], ["C", 0.0, 0.8333, 0.2299], ["C", 0.0, 0.3333, 0.2299], ["H", 0.1667, 0.6667, 0.2528], ["H", 0.3333, 0.0, 0.2528], ["H", 0.1667, 0.1667, 0.2528], ["H", 0.3333, 0.5, 0.2528], ["H", 0.5, 0.8333, 0.2528], ["H", 0.5, 0.3333, 0.2528], ["H", 0.6667, 0.6667, 0.2528], ["H", 0.8333, 0.0, 0.2528], ["H", 0.6667, 0.1667, 0.2528], ["H", 0.8333, 0.5, 0.2528], ["H", 0.0, 0.8333, 0.2528], ["H", 0.0, 0.3333, 0.2528], ["O", 0.8343, 0.174, 0.6213], ["O", 0.2853, 0.5925, 0.7982], ["O", 0.2565, 0.2341, 0.7321], ["O", 0.1719, 0.3273, 0.6202], ["O", 0.9773, 0.6159, 0.9135], ["O", 0.7725, 0.019, 0.8432], ["Sc", 0.5004, 0.373, 0.6554], ["Sc", 0.4692, 0.3336, 0.9412], ["O", 0.7461, 0.1371, 0.6764], ["Sc", 0.8292, 0.0295, 0.6517], ["O", 0.6584, 0.5377, 0.6762], ["O", 0.8261, 0.6479, 0.9649], ["Ca", 0.9932, 0.8459, 0.8748], ["O", 0.3197, 0.6355, 0.6231], ["O", 0.3347, 0.6798, 0.9638], ["O", 0.4852, 0.2412, 0.6896], ["O", 0.871, 0.7949, 0.8255], ["Sc", 0.8519, 0.0111, 0.9394], ["O", 0.5465, 0.9137, 0.7859], ["Sc", 0.7478, 0.5931, 0.8131], ["Sc", 0.1599, 0.6565, 0.9382], ["O", 0.0038, 0.2857, 0.794], ["O", 0.5196, 0.5176, 0.6237], ["Ca", 0.2606, 0.092, 0.811], ["Sc", 0.2546, 0.2061, 0.8739], ["Sc", 0.7729, 0.1, 0.8835], ["O", 0.2922, 0.3946, 0.8548], ["Sc", 0.2703, 0.4174, 0.7102], ["O", 0.6771, 0.8532, 0.6241], ["O", 0.6452, 0.456, 0.9165], ["Ca", 0.8738, 0.3656, 0.8227], ["O", 0.0912, 0.0706, 0.8454], ["O", 0.0778, 0.3431, 0.7323], ["Sc", 0.9233, 0.9965, 0.8199], ["O", 0.3206, 0.7315, 0.7465], ["O", 0.4285, 0.1054, 0.7558], ["O", 0.3404, 0.1888, 0.6261], ["O", 0.2406, 0.5873, 0.6859], ["O", 0.133, 0.7496, 0.8622], ["Sc", 0.8382, 0.3352, 0.6449], ["Sc", 0.5779, 0.9788, 0.8302], ["Ca", 0.0143, 0.8462, 0.6555], ["O", 0.0257, 0.6788, 0.7315], ["O", 0.6479, 0.3267, 0.965], ["O", 0.9013, 0.5606, 0.7928], ["Sc", 0.1993, 0.3991, 0.8183], ["O", 0.4188, 0.5334, 0.739], ["Ca", 0.455, 0.3668, 0.7607], ["O", 0.0197, 0.0119, 0.7807], ["O", 0.672, 0.9297, 0.9122], ["O", 0.5032, 0.504, 0.9639], ["O", 0.0993, 0.4988, 0.8426], ["O", 0.1485, 0.502, 0.9066], ["Ca", 0.5292, 0.0939, 0.6656], ["Sc", 0.3348, 0.917, 0.8799], ["O", 0.7288, 0.4657, 0.8441], ["Sc", 0.814, 0.4826, 0.9419], ["Sc", 0.3699, 0.9052, 0.7687], ["O", 0.2138, 0.8592, 0.7968], ["Ca", 0.3217, 0.8024, 0.6488], ["O", 0.6354, 0.1847, 0.8171], ["Sc", 0.6849, 0.6917, 0.6483], ["O", 0.5614, 0.0583, 0.8717], ["O", 0.1627, 0.8273, 0.6245], ["O", 0.2706, 0.2923, 0.7914], ["O", 0.0029, 0.0182, 0.6251], ["Ca", 0.024, 0.4862, 0.7607], ["O", 0.3931, 0.8045, 0.8459], ["Sc", 0.4565, 0.6645, 0.7717], ["O", 0.0146, 0.4848, 0.6241], ["Sc", 0.2119, 0.7188, 0.7119], ["O", 0.3254, 0.9127, 0.6939], ["O", 0.8071, 0.3288, 0.7371], ["O", 0.9135, 0.4419, 0.6816], ["Sc", 0.1054, 0.2114, 0.7633], ["O", 0.2173, 0.0021, 0.8984], ["Ca", 0.3385, 0.601, 0.8766], ["O", 0.0066, 0.0113, 0.9664], ["O", 0.837, 0.6828, 0.6247], ["O", 0.1577, 0.8253, 0.9631], ["O", 0.8367, 0.1574, 0.9643], ["O", 0.591, 0.5863, 0.787], ["Sc", 0.0011, 0.5158, 0.8803], ["O", 0.8255, 0.3112, 0.8737], ["Sc", 0.9072, 0.2808, 0.7031], ["Sc", 0.5048, 0.8608, 0.9416], ["O", 0.3019, 0.3059, 0.9128], ["O", 0.9586, 0.1618, 0.9073], ["O", 0.6679, 0.8355, 0.9645], ["O", 0.8181, 0.8631, 0.6722], ["O", 0.3208, 0.3807, 0.6702], ["Sc", 0.1275, 0.968, 0.9389], ["O", 0.1593, 0.0467, 0.6806], ["O", 0.3943, 0.1721, 0.8522], ["O", 0.0274, 0.2517, 0.6694], ["O", 0.4998, 0.0036, 0.9648], ["O", 0.4914, 0.986, 0.6245], ["Sc", 0.3105, 0.1008, 0.7095], ["O", 0.3426, 0.7943, 0.9109], ["O", 0.9238, 0.8763, 0.9186], ["O", 0.315, 0.1498, 0.9637], ["O", 0.9981, 0.5008, 0.9644], ["Ca", 0.6967, 0.6839, 0.9325], ["Sc", 0.2028, 0.7034, 0.8255], ["Sc", 0.1797, 0.4654, 0.649], ["O", 0.1692, 0.3384, 0.9659], ["Ca", 0.6629, 0.1686, 0.7682], ["O", 0.6596, 0.324, 0.6268], ["Sc", 0.1326, 0.3253, 0.926], ["Ca", 0.0001, 0.7884, 0.7727], ["Sc", 0.6084, 0.2643, 0.8577], ["Sc", 0.1707, 0.1842, 0.651], ["Ca", 0.7951, 0.5097, 0.7095]]}, "definitions": "The barrier for holes is the channel's valence edge less the insulator's, and that for electrons is the insulator's conduction edge less the channel's. By our own rule, the glass's valence edge passes over one filled level for every 20 anions, which in oxides usually puts it 0.2 to 0.7 eV under the highest, and with nitrogen can put it further. Its conduction edge passes over up to as many empty levels that are spread over fewer than ten atoms.", "run_times": ["r²SCAN and HSE06 on the channel's crystal (8 atoms): 8 s on 16 vCPUs (Intel Xeon).", "melt, quench and vibrations of the glass with PET-MAD, 6 runs (108 atoms): 1,575 to 2,418 s each on 4 vCPUs (AMD EPYC, Intel Xeon).", "r²SCAN relaxation of the glass in the DFT code, 6 runs (108 atoms): 128 to 762 s each on 16 vCPUs (AMD EPYC, Intel Xeon).", "levels of the glass in the DFT code, once with HSE06 and twice with dielectric-dependent PBE0, 6 runs (108 atoms): 433 to 566 s each on 16 vCPUs (AMD EPYC, Intel Xeon).", "melt and quench of the insulator on the channel with PET-MAD, 10 runs (281 atoms): 649 to 3,002 s each on 16 vCPUs (AMD EPYC, Intel Xeon).", "r²SCAN relaxation of the stack in the DFT code, 10 runs (377 atoms): 281 to 489 s each on 16 vCPUs (Intel Xeon)."]}